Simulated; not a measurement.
{"property": "adsorption energy", "adsorbate": "Zr(NEtMe)4", "adsorbate_name": "tetrakis(ethylmethylamido)zirconium", "adsorbate_formula": "C12H32N4Zr", "surface": "bare Mo(110)", "series": ["Adsorption of compounds of Zr on bare Mo(110), changing the ligands", "Adsorption of Zr(NEtMe)4 on the close-packed faces of bare metals, changing the metal", "Adsorption of Zr(NEtMe)4 on the metals, nitrides and oxides that meet in selective deposition, changing the surface"], "definition": "The energy of the slab with one adsorbate, less those of the relaxed clean slab and the free adsorbate, so that a negative one means binding. It has no zero-point, thermal or spin–orbit term.", "method": "Plane-wave PAW DFT, with a dipole correction and Gaussian smearing of 0.2 eV, extrapolated to none. r²SCAN+rVV10 relaxed the slabs at a cutoff of 570 eV with a shifted 2×2 mesh, and their energies are single points with a shifted 3×3 mesh. rev-vdW-DF2 and vdW-DF2 each relaxed the lowest structure and its references again, with no search of its own (so a looser form may be lower in it) and with the slab scaled to its own lattice, at 510 eV (570 for vdW-DF2). The free adsorbate is in a box, at Γ with 0.01 eV of smearing, relaxed from a conformer that the learned potential OrbMol chose. The DFT code's cutoffs are the middle of a smooth edge, and its single points have its search for lower electronic states. The slab's runs have no spin.", "slab": "The slab was cut from the bulk crystal, with 4 atomic layers. The lowest 2 are held at the bulk's places. Its pattern was then repeated in a wider cell. Its cell has 88 Mo, and one adsorbate on one side, which is 0.65 per nm².", "search": "The learned potential PET-MAD with D3 and another learned potential proposed poses from 240 starts and 48 further moves. DFT took a few steps in 7 trials, and went on to relax 3. The search was for the whole molecule, and didn't look for its reactions, whose products may lie much lower. Starts were put in contact, so a barrier may lie between the gas and a structure here.", "known_errors": "Against 16 measured energies of NH₃ and small organic molecules on Cu, Ag, Au and Pt, r²SCAN+rVV10 failed our check. It missed them by 0.22 eV on average (31% of their mean), always binding too strongly, and changes between like cases by 0.22 eV (42%). The other methods' errors in the energies were 11% in rev-vdW-DF2, 34% in vdW-DF2 and 55% in RPBE (4 cases). None of those adsorbates had Zr. Against the RPA on its own structures, on Cu, Ru, Mo and TiN, r²SCAN+rVV10 bound molecules more strongly by 0.42 eV on average (44%, in 38 cases), and atoms and radicals by 0.45 eV (12%, in 17). rev-vdW-DF2 did so by 21% and 13%. In 70 random cases, two searches that were at least as thorough as this one differed by over 0.05 eV in five (by up to 1.2 eV, or about 50%), and in a sixth only one of them found a minimum with the molecule whole. So a lower structure is missed in a few per cent or more. In 25 cases, 1.3 to 2 times the area moved the energy by 0.02 eV on average (1%), and 0.19 at most. On ten metallic faces two more held layers moved CO's and O's energies by 0.06 eV on average (2%), and by 0.13 at most.", "adsorption_energy_eV": {"r²SCAN+rVV10": -3.88, "rev-vdW-DF2": -3.41, "vdW-DF2": -1.76}, "agreement": "The 3 functionals agree on the sign. They span 2.12 eV, or 55% of r²SCAN+rVV10's value.", "log10_of_the_desorption_rate_per_s": {"about": "Only an estimate, which takes the binding energy for the barrier. Its prefactor of 1e16 per second is assumed, and could be off by two or three powers of ten. Each 0.1 eV of error in the energy is about another, and r²SCAN+rVV10 mostly binds too strongly, so the true rate is probably higher, and may lie outside the range. A reaction may come first.", "150 °C": {"r²SCAN+rVV10": -30, "range_over_the_functionals": [-30, -5]}, "300 °C": {"r²SCAN+rVV10": -18, "range_over_the_functionals": [-18, 1]}}, "in_r²SCAN+rVV10": {"geometry": {"about": "A bond here is a distance within 0.4 Å of the sum of two covalent radii, or 0.3 Å with H.", "binding": "3 of its N are each bonded to 1 Mo of the surface.", "bonds_to_the_surface": {"adsorbate N (which had bonds to 2 C and 1 Zr) to surface Mo": {"ang": [2.29, 2.31, 2.33], "bond_index_ICOBI": [0.37, 0.37, 0.35]}}, "height_of_its_lowest_N_over_the_outermost_Mo_ang": 2.32, "its_most_changed_bonds_free_and_adsorbed_ang": {"Zr–N": [[2.072, 2.233], [2.063, 2.214], [2.076, 2.194], [2.054, 2.107]], "C–N": [[1.45, 1.475], [1.449, 1.473], [1.45, 1.471], [1.449, 1.469]], "C–H": [[1.101, 1.126], [1.104, 1.126], [1.103, 1.122], [1.104, 1.119]]}, "largest_move_in_the_slab_but_for_H_ang": {"Mo": 0.17}, "shortest_distance_to_its_periodic_images_ang": 4.58}, "parts_of_the_energy_eV": {"straining_the_slab": 0.39, "straining_the_adsorbate": 1.63, "between_its_periodic_images_without_the_slab": -0.02, "joining_the_two_in_those_shapes": -5.88}, "rVV10's_term_within_the_whole_eV": -1.58, "bader_charges_e": {"net_on_the_adsorbate's_atoms": -0.45, "at_its_closest_bonds_before_and_after": {"adsorbate N (which had bonds to 2 C and 1 Zr)": [-1.26, -1.23], "surface Mo": [-0.06, 0.1]}}, "dipole_of_the_free_adsorbate_debye": 0.41, "work_function_clean_and_covered_eV": [4.75, 3.19], "d_band_centre_of_the_clean_site_from_the_fermi_level_eV": {"Mo": -0.2}, "other_relaxed_structures": [{"binding": "Its Zr is bonded to 1 Mo of the surface; 3 of its N are each bonded to 1 Mo of the surface; 1 of its H is bonded to 1 Mo of the surface.", "closest_bonds": ["adsorbate Zr (which had bonds to 4 N) to surface Mo, 2.98 Å", "adsorbate N (which had bonds to 2 C and 1 Zr) to surface Mo, 2.30 Å"], "energy_from_the_same_zero_eV": -3.78}, {"binding": "It is split into C9H24N3Zr (bonded to the surface's Mo) and C3H8N (bonded to the surface's Mo). Within the adsorbate 1 Zr–N bond opened.", "energy_from_the_same_zero_eV": -3.2}], "structure": {"about": "In Å, from the slab's nearest atom, with z along the outward normal.", "cell_ang": [[12.963, 0.0, 0.0], [-6.1, 11.862, 0.0], [0.0, 0.0, 31.0]], "adsorbate": ["Zr 1.47 3.88 2.69", "C 5.05 4.06 4.28", "C 4.68 4.05 2.80", "N 3.56 3.19 2.41", "C 3.87 1.83 2.88", "H 4.16 4.23 4.89", "H 5.52 3.12 4.60", "H 5.76 4.86 4.46", "H 5.61 3.71 2.26", "H 4.48 5.07 2.47", "H 3.88 1.75 3.98", "H 3.16 1.09 2.49", "H 4.87 1.52 2.53", "C 2.10 5.31 6.82", "C 1.01 4.99 5.80", "N 1.37 4.02 4.79", "C 1.61 2.71 5.38", "H 3.00 5.69 6.33", "H 2.38 4.43 7.41", "H 1.75 6.08 7.52", "H 0.11 4.65 6.34", "H 0.73 5.92 5.30", "H 2.51 2.68 6.02", "H 1.77 1.95 4.61", "H 0.76 2.37 5.99", "C 2.77 6.99 3.29", "C 1.30 7.12 2.96", "N 0.65 5.90 2.45", "C -0.76 5.98 2.87", "H 3.38 6.83 2.39", "H 2.95 6.17 4.00", "H 3.14 7.91 3.74", "H 0.77 7.44 3.87", "H 1.15 7.98 2.27", "H -0.85 5.95 3.97", "H -1.35 5.16 2.46", "H -1.22 6.92 2.52", "C -1.82 2.62 4.14", "C -1.47 2.49 2.66", "N -0.05 2.30 2.32", "C 0.28 0.93 2.73", "H -2.89 2.83 4.23", "H -1.26 3.44 4.60", "H -1.62 1.70 4.70", "H -1.84 3.39 2.14", "H -2.05 1.62 2.25", "H -0.37 0.19 2.19", "H 0.06 0.73 3.79", "H 1.32 0.68 2.54"], "nearest_atoms_of_the_slab": ["Mo 0.00 0.00 0.00", "Mo 5.77 3.85 0.00", "Mo 1.17 8.18 -0.01", "Mo 0.41 2.74 0.12", "Mo 3.08 3.25 0.15", "Mo -2.32 2.20 0.02", "Mo 0.76 5.46 0.17", "Mo 3.43 5.97 -0.03", "Mo -1.92 4.93 -0.05", "Mo 2.71 0.55 -0.05", "Mo 5.38 1.12 -0.04", "Mo -1.52 7.62 -0.03", "Mo 3.84 8.69 -0.02", "Mo -2.67 -0.51 -0.01", "Mo 6.12 6.54 -0.02", "Mo -0.37 -2.66 0.00", "Mo -4.57 4.39 -0.01", "Mo -4.94 1.66 -0.01", "Mo 1.55 10.84 0.01"]}}, "as_the_other_functionals_relaxed_it": {"rev-vdW-DF2": {"lattice_longer_by_percent": 0.1, "bond_from_its_N_to_Mo_ang": 2.28}, "vdW-DF2": {"lattice_longer_by_percent": 2.7, "bond_from_its_N_to_Mo_ang": 2.42}}, "orbital_levels_from_the_vacuum_eV": {"about": "An empty level within 1.2 eV of the vacuum is left out.", "r²SCAN+rVV10": {"free_adsorbate": {"highest_filled": -4.65}}}, "runs_below": "They are those on the slab with its adsorbate, and any that ran out of memory. The references' had like inputs, and are left out with their warnings. The first steps were stopped after six on purpose, which the DFT code can call a failure.", "run_times": ["relaxations with a learned potential, and not DFT (137 atoms): 51 s on one shared H100.", "search for poses with the learned potential PET-MAD-S 1.6.0 and D3 (137 atoms): 1,864 s on 16 vCPUs (Intel Xeon).", "run in the DFT code that needed more memory, 6 runs: 184 to 474 s each on 8 vCPUs (AMD EPYC, Intel Xeon).", "r²SCAN+rVV10 first steps from several poses in the DFT code, 2 runs (137 atoms): 1,319 to 2,077 s each on 16 vCPUs (AMD EPYC).", "r²SCAN+rVV10 relaxation, 3 runs (137 atoms): 373 to 865 s each on 16 vCPUs (AMD EPYC).", "run in the DFT code that needed more memory: 958 s on 16 vCPUs (AMD EPYC).", "r²SCAN+rVV10 single point (137 atoms): 712 s on 32 vCPUs (AMD EPYC).", "r²SCAN+rVV10 single point, 2 runs (137 atoms): 641 to 802 s each on 16 vCPUs (AMD EPYC).", "rev-vdW-DF2 relaxation (137 atoms): 671 s on 8 vCPUs (AMD EPYC).", "rev-vdW-DF2 single point (137 atoms): 168 s on 16 vCPUs (AMD EPYC).", "vdW-DF2 relaxation (137 atoms): 1,664 s on 16 vCPUs (Intel Xeon).", "vdW-DF2 single point (137 atoms): 280 s on 16 vCPUs (AMD EPYC)."]}